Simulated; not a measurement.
{"formula": "ScZrGe2", "space_group": "P2/c", "property": "orbital make-up of the electronic states", "method": {"name": "r²SCAN, with Löwdin's projections of the states", "program": "our DFT code", "known_error": "In our tests on 61 crystals, our DFT code and VASP agreed within 0.05 eV on a centre and 1 point on a share nine times in ten, but another choice of orbitals often changes a share by 10 to 60% of itself, and typically moves a centre by 0.1 eV, or by 0.3 for an early metal's d and 0.7 for a metal's p."}, "notes": ["Our DFT code projects the states on free atoms' orbitals, made orthogonal by Löwdin's method, and our own script averages over energy, so counts and shares are approximate.", "A shell's centre is the mean energy of the middle 80% of its filled states, over all its element's atoms, and its marks are the means around their 10% and 90% points. Its count includes its share of the bonds, so a formally empty shell has one too.", "Energies are from the Fermi level, and states are counted down to −17 eV. A shell may have gaps between its marks, so its centre is a mean and needn't be a level. Weight in a distant band can pull a mark far out, and the centre too.", "Densities of states are of both spins, and are converged to about 5%, except beside narrow peaks and in dips. Those at the Fermi level are averaged over about 0.1 eV, so beside a steep edge they take in its tail.", "The rest of the states lies in shells that aren't named, such as most elements' outer s, or in no orbital, as between the atoms. Most metals' empty p shells aren't projected on, so their neighbours' counts and shares take in part of that weight.", "The d shell of Sc is wide enough to take in part of the neighbours' states, so its weight in the filled states and at the Fermi level can be too high."], "structure": {"cell": {"a": 5.459, "b": 5.464, "c": 10.525, "beta": 105.21}, "sites": [["Sc", "4g", 0.1959, 0.1263, 0.1372], ["Zr", "4g", 0.3099, 0.3782, 0.8635], ["Ge", "4g", 0.1683, 0.3744, 0.5919], ["Ge", "4g", 0.3278, 0.1227, 0.4089]], "relaxed_in": "r²SCAN", "starting_structure": "a calculated one from the Alexandria database"}, "values": {"filled_shells": {"Sc 3d": {"electrons_per_atom": 2.0, "centre_eV": -1.89, "lower_mark_eV": -6.3, "upper_mark_eV": -0.3}, "Zr 4d": {"electrons_per_atom": 3.2, "centre_eV": -2.15, "lower_mark_eV": -6.5, "upper_mark_eV": -0.4}, "Ge 4s": {"electrons_per_atom": 1.3, "centre_eV": -9.12, "lower_mark_eV": -11.1, "upper_mark_eV": -5.8}, "Ge 4p": {"electrons_per_atom": 3.0, "centre_eV": -3.18, "lower_mark_eV": -6.5, "upper_mark_eV": -1.3}}, "states_at_the_fermi_level_per_eV_per_atom": 0.3, "mean_states_per_eV_per_atom_in_ranges_from_the_fermi_level": {"−1.5 to 0 eV": 0.52, "−0.3 to 0 eV": 0.4, "0 to 0.3 eV": 0.28, "0 to 1.5 eV": 0.51}, "shares_at_the_fermi_level_percent": {"Sc 3d": 41, "Zr 4d": 35, "Ge 4p": 17, "Ge 4s": 2, "the rest": 5}, "states_at_the_fermi_level_per_eV_per_atom_of_its_element": {"Sc 3d": 0.49, "Zr 4d": 0.43, "Ge 4s": 0.01, "Ge 4p": 0.1}}, "ground_state": {"method": "r²SCAN", "program": "our DFT code", "energy_above_hull_meV_per_atom": 4, "magnetic_order": "none"}, "notes_on_the_results": {"notes": ["Within 1.5 eV of the Fermi level the density of states, per eV and atom and averaged over about 0.1 eV, is highest (0.91) at +1.40 eV. Within 1.5 eV of the Fermi level it is lowest (0.27) at +0.05 eV."]}, "run_times": {"this_property": ["Our DFT code, r²SCAN single point with density of states (16 atoms, 196 k-points, 1,092-point k-mesh for the density of states): 58 s on 16 vCPUs (AMD EPYC)."]}}